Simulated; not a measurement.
{"formula": "Sm2ReO5", "space_group": "P4/n", "property": "infrared spectrum", "method": {"name": "r²SCAN, from the harmonic vibrations at Γ and the Born charges", "program": "our DFT code", "known_error": "In our tests of r²SCAN on 200 measured infrared and Raman lines of 41 crystals, half of the frequencies were within 1.6% and nine in ten within 7%, soft ones worst, but no intensity was compared with a measurement; none of those tests used our PAW files with 4f in the core."}, "notes": ["By symmetry, the optical modes are 11Ag + 11Bg + 13Eg, seen in Raman spectra alone; 12Au + 12Eu, seen in infrared spectra alone; and 9Bu, seen in neither.", "Only a few kinds of bond are examined in naming a mode's motion, so it may also stretch others.", "The lines are at their harmonic, transverse frequencies. Stability away from Γ wasn't calculated. Intensities are areas, averaged over directions and for a mole of the formula as it's written. A relative one has the largest as 100, and is null where symmetry forbids the line. Brackets give the direction of the field that is absorbed. Only the main shares of the kinetic energy are given.", "The values leave out spin–orbit coupling.", "The remaining notes are on the crystal's structure and ground state.", "Sm is calculated as trivalent, with its 4f electrons held in the core, so their moment and levels are left out. Its PAW file is pslibrary's, regenerated with an added f projector that was set by agreement with VASP.", "Sm's empty 4f level may really lie below the conduction band, and narrow the gap.", "The gap in r²SCAN is typically 20 to 30% too narrow, by our tests.", "With spin–orbit coupling a gap in r²SCAN is usually too narrow, so it needn't be nearer the real one than the gap without.", "The ground state's values with spin–orbit coupling are our DFT code's without it, plus the changes that VASP finds in r²SCAN, since our DFT code can't add it with our PAW files that hold 4f electrons in the core."], "caution": "Some of these results are doubtful; see the notes after them.", "values": {"infrared_active_lines": 24, "strongest_line_cm-1": 582, "its_intensity_km_per_mol": 1478, "total_intensity_km_per_mol": 7147, "highest_polar_longitudinal_frequency_cm-1": 776, "lines": [{"frequency_cm-1": 66, "symmetry": "Eg", "relative_intensity": null, "raman_active": true, "kinetic_energy": "Sm 52%, Re 41%"}, {"frequency_cm-1": 91, "symmetry": "Ag", "relative_intensity": null, "raman_active": true, "kinetic_energy": "Re 85%", "motion": "shifts ReO₄ groups"}, {"frequency_cm-1": 93, "symmetry": "Eu (⊥ c)", "relative_intensity": 4, "raman_active": false, "kinetic_energy": "Sm 78%, Re 17%"}, {"frequency_cm-1": 96, "symmetry": "Au (∥ c)", "relative_intensity": 8, "raman_active": false, "kinetic_energy": "Re 45%, Sm 42%"}, {"frequency_cm-1": 97, "symmetry": "Bg", "relative_intensity": null, "raman_active": true, "kinetic_energy": "Sm 95%"}, {"frequency_cm-1": 103, "symmetry": "Bu", "relative_intensity": null, "raman_active": false, "kinetic_energy": "Sm 99%"}, {"frequency_cm-1": 107, "symmetry": "Ag", "relative_intensity": null, "raman_active": true, "kinetic_energy": "Sm 97%"}, {"frequency_cm-1": 109, "symmetry": "Eu (⊥ c)", "relative_intensity": 0, "raman_active": false, "kinetic_energy": "Sm 85%"}, {"frequency_cm-1": 110, "symmetry": "Eg", "relative_intensity": null, "raman_active": true, "kinetic_energy": "Sm 58%, Re 34%"}, {"frequency_cm-1": 119, "symmetry": "Bg", "relative_intensity": null, "raman_active": true, "kinetic_energy": "Sm 96%"}, {"frequency_cm-1": 129, "symmetry": "Eg", "relative_intensity": null, "raman_active": true, "kinetic_energy": "Sm 93%"}, {"frequency_cm-1": 131, "symmetry": "Au (∥ c)", "relative_intensity": 0, "raman_active": false, "kinetic_energy": "Sm 89%"}, {"frequency_cm-1": 139, "symmetry": "Eu (⊥ c)", "relative_intensity": 6, "raman_active": false, "kinetic_energy": "Re 54%, O 27%, Sm 19%", "motion": "shifts ReO₄ groups"}, {"frequency_cm-1": 142, "symmetry": "Eg", "relative_intensity": null, "raman_active": true, "kinetic_energy": "Sm 43%, Re 36%, O 21%"}, {"frequency_cm-1": 160, "symmetry": "Eg", "relative_intensity": null, "raman_active": true, "kinetic_energy": "Re 42%, Sm 42%, O 16%"}, {"frequency_cm-1": 160, "symmetry": "Bg", "relative_intensity": null, "raman_active": true, "kinetic_energy": "Sm 97%"}, {"frequency_cm-1": 160, "symmetry": "Au (∥ c)", "relative_intensity": 0, "raman_active": false, "kinetic_energy": "Sm 78%, O 18%"}, {"frequency_cm-1": 165, "symmetry": "Bu", "relative_intensity": null, "raman_active": false, "kinetic_energy": "Sm 97%"}, {"frequency_cm-1": 166, "symmetry": "Eu (⊥ c)", "relative_intensity": 30, "raman_active": false, "kinetic_energy": "Sm 46%, Re 41%"}, {"frequency_cm-1": 190, "symmetry": "Ag", "relative_intensity": null, "raman_active": true, "kinetic_energy": "Sm 93%"}, {"frequency_cm-1": 191, "symmetry": "Bu", "relative_intensity": null, "raman_active": false, "kinetic_energy": "Sm 89%"}, {"frequency_cm-1": 212, "symmetry": "Ag", "relative_intensity": null, "raman_active": true, "kinetic_energy": "Sm 96%"}, {"frequency_cm-1": 227, "symmetry": "Au (∥ c)", "relative_intensity": 0, "raman_active": false, "kinetic_energy": "O 82%, Sm 17%", "motion": "turns ReO₄ groups"}, {"frequency_cm-1": 246, "symmetry": "Ag", "relative_intensity": null, "raman_active": true, "kinetic_energy": "O 89%", "motion": "turns ReO₄ groups"}, {"frequency_cm-1": 257, "symmetry": "Au (∥ c)", "relative_intensity": 1, "raman_active": false, "kinetic_energy": "O 85%", "motion": "turns ReO₄ groups"}, {"frequency_cm-1": 261, "symmetry": "Eu (⊥ c)", "relative_intensity": 6, "raman_active": false, "kinetic_energy": "O 81%", "motion": "turns ReO₄ groups"}, {"frequency_cm-1": 270, "symmetry": "Bu", "relative_intensity": null, "raman_active": false, "kinetic_energy": "O 90%", "motion": "bends ReO₄ groups"}, {"frequency_cm-1": 272, "symmetry": "Eg", "relative_intensity": null, "raman_active": true, "kinetic_energy": "O 86%", "motion": "turns ReO₄ groups"}, {"frequency_cm-1": 273, "symmetry": "Bg", "relative_intensity": null, "raman_active": true, "kinetic_energy": "O 97%", "motion": "bends ReO₄ groups"}, {"frequency_cm-1": 279, "symmetry": "Ag", "relative_intensity": null, "raman_active": true, "kinetic_energy": "O 97%", "motion": "turns ReO₄ groups"}, {"frequency_cm-1": 282, "symmetry": "Eg", "relative_intensity": null, "raman_active": true, "kinetic_energy": "O 92%", "motion": "turns ReO₄ groups"}, {"frequency_cm-1": 286, "symmetry": "Eu (⊥ c)", "relative_intensity": 60, "raman_active": false, "kinetic_energy": "O 88%", "motion": "turns ReO₄ groups"}, {"frequency_cm-1": 289, "symmetry": "Ag", "relative_intensity": null, "raman_active": true, "kinetic_energy": "O 50%, Re 49%", "motion": "shifts ReO₄ groups"}, {"frequency_cm-1": 290, "symmetry": "Bu", "relative_intensity": null, "raman_active": false, "kinetic_energy": "O 99%", "motion": "bends ReO₄ groups"}, {"frequency_cm-1": 292, "symmetry": "Bg", "relative_intensity": null, "raman_active": true, "kinetic_energy": "O 98%", "motion": "bends ReO₄ groups"}, {"frequency_cm-1": 306, "symmetry": "Au (∥ c)", "relative_intensity": 0, "raman_active": false, "kinetic_energy": "Re 61%, O 38%", "motion": "shifts ReO₄ groups"}, {"frequency_cm-1": 311, "symmetry": "Eu (⊥ c)", "relative_intensity": 5, "raman_active": false, "kinetic_energy": "O 91%", "motion": "bends ReO₄ groups"}, {"frequency_cm-1": 324, "symmetry": "Au (∥ c)", "relative_intensity": 18, "raman_active": false, "kinetic_energy": "O 81%, Re 17%", "motion": "bends ReO₄ groups"}, {"frequency_cm-1": 332, "symmetry": "Eg", "relative_intensity": null, "raman_active": true, "kinetic_energy": "O 91%", "motion": "bends ReO₄ groups"}, {"frequency_cm-1": 334, "symmetry": "Ag", "relative_intensity": null, "raman_active": true, "kinetic_energy": "O 83%, Re 15%", "motion": "bends ReO₄ groups"}, {"frequency_cm-1": 343, "symmetry": "Eg", "relative_intensity": null, "raman_active": true, "kinetic_energy": "O 91%", "motion": "stretches Sm–O"}, {"frequency_cm-1": 345, "symmetry": "Eu (⊥ c)", "relative_intensity": 87, "raman_active": false, "kinetic_energy": "O 92%", "motion": "stretches Sm–O"}, {"frequency_cm-1": 374, "symmetry": "Bg", "relative_intensity": null, "raman_active": true, "kinetic_energy": "O 95%", "motion": "stretches Sm–O"}, {"frequency_cm-1": 382, "symmetry": "Au (∥ c)", "relative_intensity": 35, "raman_active": false, "kinetic_energy": "O 95%", "motion": "stretches Sm–O"}, {"frequency_cm-1": 399, "symmetry": "Ag", "relative_intensity": null, "raman_active": true, "kinetic_energy": "O 58%, Re 42%", "motion": "bends ReO₄ groups"}, {"frequency_cm-1": 408, "symmetry": "Au (∥ c)", "relative_intensity": 0, "raman_active": false, "kinetic_energy": "O 69%, Re 31%", "motion": "bends ReO₄ groups"}, {"frequency_cm-1": 409, "symmetry": "Eu (⊥ c)", "relative_intensity": 37, "raman_active": false, "kinetic_energy": "O 97%", "motion": "stretches Sm–O"}, {"frequency_cm-1": 423, "symmetry": "Eg", "relative_intensity": null, "raman_active": true, "kinetic_energy": "O 98%", "motion": "stretches Sm–O"}, {"frequency_cm-1": 453, "symmetry": "Bu", "relative_intensity": null, "raman_active": false, "kinetic_energy": "O 100%", "motion": "bends ReO₄ groups"}, {"frequency_cm-1": 458, "symmetry": "Bg", "relative_intensity": null, "raman_active": true, "kinetic_energy": "O 100%", "motion": "bends ReO₄ groups"}, {"frequency_cm-1": 466, "symmetry": "Eg", "relative_intensity": null, "raman_active": true, "kinetic_energy": "O 99%", "motion": "stretches Sm–O"}, {"frequency_cm-1": 470, "symmetry": "Eu (⊥ c)", "relative_intensity": 30, "raman_active": false, "kinetic_energy": "O 97%", "motion": "stretches Sm–O"}, {"frequency_cm-1": 475, "symmetry": "Bg", "relative_intensity": null, "raman_active": true, "kinetic_energy": "O 100%", "motion": "bends ReO₄ groups"}, {"frequency_cm-1": 507, "symmetry": "Bu", "relative_intensity": null, "raman_active": false, "kinetic_energy": "O 99%", "motion": "bends ReO₄ groups"}, {"frequency_cm-1": 550, "symmetry": "Au (∥ c)", "relative_intensity": 2, "raman_active": false, "kinetic_energy": "O 99%", "motion": "stretches Sm–O"}, {"frequency_cm-1": 563, "symmetry": "Bg", "relative_intensity": null, "raman_active": true, "kinetic_energy": "O 100%", "motion": "stretches Sm–O"}, {"frequency_cm-1": 571, "symmetry": "Bu", "relative_intensity": null, "raman_active": false, "kinetic_energy": "O 100%", "motion": "stretches Re–O antisymmetrically"}, {"frequency_cm-1": 579, "symmetry": "Bg", "relative_intensity": null, "raman_active": true, "kinetic_energy": "O 100%", "motion": "stretches Re–O antisymmetrically"}, {"frequency_cm-1": 582, "symmetry": "Eu (⊥ c)", "relative_intensity": 100, "raman_active": false, "kinetic_energy": "O 93%", "motion": "stretches Re–O antisymmetrically"}, {"frequency_cm-1": 591, "symmetry": "Eg", "relative_intensity": null, "raman_active": true, "kinetic_energy": "O 95%", "motion": "stretches Re–O antisymmetrically"}, {"frequency_cm-1": 628, "symmetry": "Eu (⊥ c)", "relative_intensity": 20, "raman_active": false, "kinetic_energy": "O 95%", "motion": "stretches Re–O antisymmetrically"}, {"frequency_cm-1": 628, "symmetry": "Bu", "relative_intensity": null, "raman_active": false, "kinetic_energy": "O 98%", "motion": "stretches Re–O antisymmetrically"}, {"frequency_cm-1": 640, "symmetry": "Bg", "relative_intensity": null, "raman_active": true, "kinetic_energy": "O 99%", "motion": "stretches Re–O antisymmetrically"}, {"frequency_cm-1": 670, "symmetry": "Ag", "relative_intensity": null, "raman_active": true, "kinetic_energy": "O 97%", "motion": "stretches Re–O symmetrically"}, {"frequency_cm-1": 684, "symmetry": "Au (∥ c)", "relative_intensity": 31, "raman_active": false, "kinetic_energy": "O 98%", "motion": "stretches Re–O symmetrically"}, {"frequency_cm-1": 698, "symmetry": "Eg", "relative_intensity": null, "raman_active": true, "kinetic_energy": "O 92%", "motion": "stretches Re–O antisymmetrically"}, {"frequency_cm-1": 773, "symmetry": "Au (∥ c)", "relative_intensity": 2, "raman_active": false, "kinetic_energy": "O 99%", "motion": "stretches Re–O symmetrically"}, {"frequency_cm-1": 779, "symmetry": "Ag", "relative_intensity": null, "raman_active": true, "kinetic_energy": "O 99%", "motion": "stretches Re–O symmetrically"}]}, "structure": {"origin_choice": 2, "cell": {"a": 8.633, "c": 5.76}, "sites": [["Sm", "8g", 0.0996, 0.6078, 0.2495], ["Re", "2c", 0.25, 0.25, 0.1537], ["Re", "2c", 0.25, 0.25, 0.5411], ["O", "2a", 0.25, 0.75, 0], ["O", "2b", 0.25, 0.75, 0.5], ["O", "8g", 0.0504, 0.3411, 0.1005], ["O", "8g", 0.0507, 0.1605, 0.6029]], "relaxed_in": "r²SCAN", "starting_structure": "a calculated one from the Materials Project"}, "ground_state": {"method": "r²SCAN", "program": "our DFT code", "energy_above_hull_meV_per_atom": 0, "magnetic_order_without_4f_moments": "none"}, "notes_on_the_results": {"notes": ["The second strongest line, at 345 cm⁻¹, is 87% as strong as the strongest, so a small error could make them change places.", "The Born charges, as means over directions and each element's atoms, are 4.10 for Sm, 3.76 for Re and −2.39 for O. A line's dipole needn't follow from the mean Born charges, since their principal values run from 0.42 to 5.56 for Re and from −3.95 to −1.09 for O.", "The remaining notes are on the crystal's structure and ground state.", "The ground state's band edges weren't searched for again with spin–orbit coupling, so its gap with that may be too wide."]}, "run_times": {"this_property": ["Our DFT code, r²SCAN DFPT Γ-point phonons, permittivity and Born charges with their ground state (32 atoms, 54 k-points, 96-point k-mesh for the field's response in a reduced basis): 2.3 h on 16 vCPUs (Intel Xeon)."]}}